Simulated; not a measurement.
{"formula": "Y2Ti2O7", "space_group": "C2/m", "property": "elastic stiffness", "method": {"name": "r²SCAN, from the stresses under strains of about 1% with the atoms relaxed, at 0 K", "program": "dft", "known_error": "In our tests of r²SCAN on semiconductors and insulators without moments, the bulk modulus was typically 6% from the measured one (167 crystals), and the shear modulus 4%, mostly too high (57)."}, "notes": ["The constants are the independent ones, in Voigt's notation, with x along a and y in the plane of a and b.", "The first three moduli are a polycrystal's, as Hill's means of Reuss's and Voigt's bounds, and they give the sound speeds and the Debye temperature. The hydrostatic bulk modulus is a single crystal's, in the limit of zero pressure. The minimum conductivity is Cahill's estimate of what vibrations alone would carry in the same solid fully disordered, at high temperature, and isn't the crystal's.", "An elastically stable crystal can still have unstable vibrations.", "The remaining notes are on the crystal's structure and ground state.", "In a wide-gap oxide of Ti, V, Nb, Ta, Mo or W, the gap in r²SCAN is typically 0 to 15% below the measured edge of absorption, by our tests."], "caution": "The crystal's structure or ground state is in some doubt; see the notes after the results.", "structure": {"cell": {"a": 6.768, "b": 9.361, "c": 5.218, "beta": 101.17}, "sites": [["Y", "4g", 0, 0.3098, 0], ["Ti", "4i", 0.2449, 0, 0.4027], ["O", "2c", 0, 0, 0.5], ["O", "4i", 0.4219, 0, 0.7226], ["O", "8j", 0.2337, 0.1626, 0.2082]], "relaxed_in": "r²SCAN", "starting_structure": "a calculated one from the Alexandria database"}, "values": {"bulk_modulus_GPa": 128, "shear_modulus_GPa": 37.9, "young_modulus_GPa": 104, "poisson_ratio": 0.36, "elastically_stable": true, "elastic_constants_GPa": {"C11": 189, "C12": 113, "C13": 109, "C22": 160, "C23": 101, "C33": 179, "C44": 45.9, "C55": 53.2, "C66": 42.0, "C15": -0.2, "C25": 30.2, "C35": 1.5, "C46": 18.5}, "density_g_per_cm3": 3.95, "hydrostatic_bulk_modulus_GPa": 125, "bulk_modulus_bounds_GPa": [125, 130], "shear_modulus_bounds_GPa": [34.0, 41.8], "universal_anisotropy_index": 1.2, "bulk_over_shear_modulus": 3.37, "young_moduli_along_x_y_z_GPa": [91.0, 64.5, 99.3], "linear_compressibilities_along_x_y_z_per_TPa": [1.4, 4.24, 2.36], "longitudinal_sound_speed_km_per_s": 6.72, "transverse_sound_speed_km_per_s": 3.1, "mean_sound_speed_km_per_s": 3.49, "debye_temperature_K": 424, "minimum_lattice_thermal_conductivity_W_per_m_K": 1.2}, "measured": ["Measured on Y2Ti2O7 (Fd-3m): bulk modulus 170.7 GPa (single crystal, resonant ultrasound spectroscopy).", "Measured on Y2Ti2O7 (Fd-3m): bulk modulus 204 GPa (high-pressure X-ray diffraction).", "Measured on Y2Ti2O7 (pyrochlore, Fd-3m): density 5.03 g/cm³ (directly measured density)."], "ground_state": {"method": "r²SCAN", "program": "dft", "energy_above_hull_meV_per_atom": 43, "magnetic_order": "none"}, "notes_on_the_results": {"notes": ["The remaining notes are on the crystal's structure and ground state.", "The crystal lies 43 meV per atom above another structure of this formula, one built by analogy with a form of Nd₂Ti₂O₇, in space group P2_1.", "Another structure of this formula, a measured one (COD 4030878) in space group Fd-3m, lies 34 meV per atom below the crystal."]}, "run_times": {"this_property": ["r²SCAN relaxation in a fixed cell for the elastic constants, 9 runs (11 atoms, 128 k-points): from 9 s (2 steps) to 16 s (5 steps) on 16 vCPUs (AMD EPYC), summing to 1.8 min."]}}